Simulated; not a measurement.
{"formula": "Cs2AgF4", "space_group": "Cmce", "property": "relaxed structure and ground state", "method": {"name": "HSEsol", "program": "dft", "in_general": "The crystal is relaxed with density functional theory in a plane-wave PAW code, using HSEsol, a hybrid of PBEsol with a quarter of exact exchange at short range, with spin. DFT starts from a learned potential's guess (PET-MAD or PET-OMat) where that lies near the starting structure, and from the starting structure too where the guess goes far. A few collinear magnetic orders are tried wherever a moment survives, and the relaxation keeps the starting symmetry unless such an order lowers it. All this is at 0 K, for perfectly ordered crystals, without zero-point energy, spin–orbit coupling, a Hubbard U or long-range dispersion forces. Here r²SCAN relaxes each crystal first and searches its magnetic orders. HSEsol then relaxes it again on a coarser k-mesh, and its energy is corrected to the usual mesh by the change that r²SCAN shows between the two. In HSE06, where we tested it, that leaves an error of about 2 meV per atom in an insulator, and up to 20 in a metal. Where both functionals give a crystal no moments and a gap of over 0.15 eV, and r²SCAN shows that the coarser mesh displaces its structure, that is corrected in the same way.", "caveats": ["HSEsol keeps HSE06's screening length, which HSE06's authors chose partly by its agreement with 13 solids' measured band gaps, and this crystal may have been among them.", "An early structure has it in I4/mmm. This is the accepted orthorhombic one, with long and short Ag–F bonds in each layer."]}, "values": {"volume_Å3_per_atom": 20.8, "density_g_per_cm3": 5.13, "formation_energy_eV_per_atom": -2.171, "band_gap_eV": 2.5, "least_direct_gap_eV": 3.16, "magnetic_order": "ferromagnetic", "net_spin_moment_μB_per_formula_unit": 1.0, "largest_atomic_spin_moment_μB": 0.6}, "structure": {"cell": {"a": 14.06, "b": 6.437, "c": 6.437}, "sites": [["Cs", "8d", 0.3579, 0, 0], ["Ag", "4a", 0, 0, 0], ["F", "8d", 0.149, 0, 0], ["F", "8f", 0, 0.2269, 0.2269]], "relaxed_in": "HSEsol", "starting_structure": "a calculated one from the Materials Project", "before_relaxation": {"space_group": "Cmce", "cell": {"a": 14.291, "b": 6.435, "c": 6.434}, "sites": [["Cs", "8d", 0.3566, 0, 0], ["Ag", "4a", 0, 0, 0], ["F", "8d", 0.1494, 0, 0], ["F", "8f", 0, 0.2325, 0.2307]]}}, "notes_on_the_results": {"notes": ["Relaxed Cs₂AgF₄: space group Cmce, 14 atoms in the primitive cell, 20.80 Å³ per atom, 5.13 g/cm³", "Neighbours: Cs has 9 F (1 at 2.94, 4 at 3.04 and 4 at 3.22 Å). Ag has 6 F (2 at 2.07, 2 at 2.09 and 2 at 2.49 Å) [AgF₆ octahedron, uneven bonds]. F1 has 1 Ag at 2.09 Å and 5 Cs (1 at 2.94 and 4 at 3.22 Å). F2 has 2 Ag at 2.07 and 2.49 Å (180° apart) and 4 Cs at 3.04 Å. The shortest Cs–Ag distance is 3.79 Å and Cs–Cs 3.99 Å.", "DFT ends in this structure both from the starting structure and from a learned potential's guess.", "Formation energy: −2.171 eV per atom, from bcc Cs (space group Im-3m), fcc Ag (space group Fm-3m) and F₂ molecules.", "Magnetism: ferromagnetic, with a net moment of 1.00 μB per formula unit (μ₀M = 0.080 T). The pairs that F bridges at over 140° are Ag–F–Ag at 4.55 Å (180°). The moments within atomic spheres, whose radii are about 0.4 of each atom's shortest bond and so grow with it, are Ag 0.60, F1 0.10, F2 0.10 μB. r²SCAN searched the magnetic orders from nine collinear starts, and its best with opposed spins was then relaxed in HSEsol, as were parallel spins. In HSEsol it lies 0.0 meV per Ag below them, which is too little to rank them. In r²SCAN itself, the best order with opposed spins lies 0.1 meV per Ag above parallel spins.", "r²SCAN had relaxed the crystal to 21.26 Å³ per atom.", "Band gap (HSEsol): 2.50 eV, from the top of the valence bands at Γ in the majority spin to the bottom of the conduction bands at the zone-boundary point k = (1, 0, 0.5) in the other. The least direct gap within one spin is 3.16 eV, at a point near k = (0.1, 0.24, 0.16). On this structure r²SCAN's gap is 0.89 eV, and its least direct gap within one spin is 1.61 eV. Here k is in the reciprocal axes of the conventional cell."]}, "run_times": {"this_calculation": ["r²SCAN single point, 11 runs: from 9 s (14 atoms, 36 k-points, spin-polarised, light settings) to 30 s (28 atoms, 18 k-points, spin-polarised, light settings) on 4 vCPUs, summing to 3.3 min.", "r²SCAN single point, 9 runs (spin-polarised): from 10 s (28 atoms, 18 k-points, light settings) to 29 s (28 atoms, 64 k-points) on 16 vCPUs, summing to 2.3 min.", "r²SCAN relaxation, 2 runs (14 atoms, spin-polarised): 7 s (36 k-points, 2 steps) and 14 s (72 k-points, 8 steps) on 16 vCPUs (Intel Xeon).", "HSEsol single point, 2 runs (14 atoms, 36 k-points, spin-polarised): 96 s to 2.9 min each on 16 vCPUs.", "HSEsol single point, 2 runs (28 atoms, 18 k-points, spin-polarised): 5.4 to 5.8 min each on 32 vCPUs (AMD EPYC).", "PBEsol+U single point, 4 runs (spin-polarised): from 6 s (14 atoms, 15 k-points) to 19 s (28 atoms, 9 k-points) on 4 vCPUs, summing to 51 s.", "PBEsol+U search for the lowest filling of the orbitals, 2 runs (spin-polarised, light settings): 39 s (28 atoms, 9 k-points) and 49 s (14 atoms, 15 k-points) on 4 vCPUs (Intel Xeon).", "HSEsol relaxation (14 atoms, 36 k-points, spin-polarised, 5 steps): 13 min on 16 vCPUs (Intel Xeon).", "HSEsol relaxation (28 atoms, 18 k-points, spin-polarised, 5 steps): 17 min on 32 vCPUs (Intel Xeon).", "r²SCAN single point with band energies, 3 runs (14 atoms, 128 k-points, spin-polarised): from 15 s (bands at 15 k-points) to 43 s (bands at 97 k-points) on 16 vCPUs (Intel Xeon), summing to 82 s.", "HSEsol single point with band energies (14 atoms, 36 k-points, bands at 4 k-points, spin-polarised): 5.0 min on 16 vCPUs (AMD EPYC).", "Together these used 23 vCPU-hours."]}}